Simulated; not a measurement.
{"formula": "RbBe2InF8", "space_group": "C2/m", "property": "electric field gradients and quadrupole couplings", "method": {"name": "r²SCAN", "program": "dft", "known_error": "In our tests on 74 crystals, 83 quadrupole couplings of various elements lay typically 10% from the measured ones, and within 25% four times in five, though small ones can be far off."}, "notes": ["The gradients are for atoms at rest. Vzz is the tensor's principal value of largest size. A coupling is the size of eQVzz/h, for the isotope's tabulated quadrupole moment Q (Stone, IAEA, INDC(NDS)-0833, 2021). A site's number counts its element's sites in the structure's order.", "Spin–orbit coupling is left out, which can move the gradients at and beside In. In our tests it moved some heavy elements' by next to nothing, and Bi's in Bi₂Se₃ by over half.", "The remaining notes are on the crystal's structure and ground state.", "The gap of a halide in r²SCAN is typically 25 to 35% too narrow, by our tests."], "structure": {"cell": {"a": 8.226, "b": 5.376, "c": 8.251, "beta": 95.32}, "sites": [["Rb", "2a", 0, 0, 0], ["Be", "4i", 0.3781, 0, 0.7068], ["In", "2c", 0, 0, 0.5], ["F", "4i", 0.2502, 0, 0.5525], ["F", "4i", 0.3123, 0, 0.8675], ["F", "8j", 0.0127, 0.263, 0.3165]], "relaxed_in": "r²SCAN", "starting_structure": "a calculated one from the Alexandria database"}, "values": {"sites": {"Rb": {"Vzz_1e21_V_per_m2": -3.92, "asymmetry": 0.32, "isotope": "87Rb", "quadrupole_coupling_size_MHz": 12.6, "highest_NQR_line_MHz": 6.43}, "Be": {"Vzz_1e21_V_per_m2": -0.44, "asymmetry": 0.12, "isotope": "9Be", "quadrupole_coupling_size_MHz": 0.566, "highest_NQR_line_MHz": 0.284}, "In": {"Vzz_1e21_V_per_m2": -2.29, "asymmetry": 0.63, "Vzz_axis": "at 38° to its shortest bond (to F)", "isotope": "115In", "quadrupole_coupling_size_MHz": 42.8, "highest_NQR_line_MHz": 6.89}, "F1": {"Vzz_1e21_V_per_m2": 10.7, "asymmetry": 0.33}, "F2": {"Vzz_1e21_V_per_m2": 5.32, "asymmetry": 0.02}, "F3": {"Vzz_1e21_V_per_m2": 9.71, "asymmetry": 0.31}}}, "ground_state": {"method": "r²SCAN", "program": "dft", "energy_above_hull_meV_per_atom": 19, "magnetic_order": "none"}, "notes_on_the_results": {"notes": ["By Löwdin's projections, In's p orbital along the axis of Vzz holds 0.31 electrons, and the two across it 0.30 each on average. These counts move charge from anions to cations, so they compare only between sites with like neighbours, and to about 0.03 electron. In our tests an imbalance of under 0.2 electron followed the gradient poorly."]}, "run_times": {"this_property": ["r²SCAN single point with electric field gradients (12 atoms, 240 k-points): 19 s on 4 vCPUs (Intel Xeon).", "r²SCAN single point (12 atoms, 240 k-points): 13 s on 4 vCPUs (AMD EPYC).", "Together these used 2.1 vCPU-minutes."]}}